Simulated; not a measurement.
{"formula": "VMoCr2", "space_group": "Fm-3m", "property": "magnetic ground state among collinear orders", "method": {"name": "r²SCAN", "program": "dft", "known_error": "On metals of V to Ni other than oxides and halides in our tests, it told rightly whether a magnet has a net moment or is an antiferromagnet in 82 of 96, made strong magnets' net moments 14% too large on average, and gave moments to 13 of 22 that have no magnetic order. Its competing phases and elements may have used any of our builds. Put on one zero, their energies agreed within 0.13 meV per atom in nine of ten, but about one magnetic run in fifty ended in another state."}, "notes": ["The moments are spins alone, and a site's is that within a sphere whose radius is about 0.4 of its atom's shortest bond.", "Moments that are too large can reverse the polarisation's sign, as they do in iron.", "r²SCAN puts the magnetic metals Cr, Fe and Co too low in energy beside many of their compounds, so one that has been made can seem unstable, most of all where that element is among its competing phases.", "In our tests r²SCAN made most magnetic metals' net moments too large, a few by over half. A weak moment can be several times too large, and even a large one may not be real."], "caution": "Some of these results are doubtful; see the notes after them.", "values": {"magnetic_order": "ferrimagnetic", "kind_of_order_is_decided_in_this_method": true, "net_moment_μB_per_formula_unit": 0.67, "magnetisation_T": 0.15, "site_moments_μB": {"V": -1.24, "Mo": -0.59, "Cr": 1.34}, "spin_polarisation_at_fermi_level_percent": -34, "list_of_orders": [{"order": "the ground state's order (spins opposed in all of the Cr–V pairs at 2.58 Å)", "energy_meV_per_magnetic_atom": 0}, {"order": "no moments", "energy_meV_per_magnetic_atom": 41}]}, "structure": {"cell": {"a": 5.959}, "sites": [["V", "4a", 0, 0, 0], ["Mo", "4b", 0.5, 0.5, 0.5], ["Cr", "8c", 0.25, 0.25, 0.25]], "relaxed_in": "r²SCAN", "starting_structure": "a calculated one from the Alexandria database"}, "ground_state": {"method": "r²SCAN", "program": "dft", "energy_above_hull_meV_per_atom": 115}, "notes_on_the_results": {"notes": ["By their coarse meshes of k-points, the list's energies can be several meV off.", "The polarisation is averaged over about 0.1 eV, and is negative since it favours the minority spin.", "Spins are opposed in all of the Cr–V pairs at 2.58 Å and in none of the Cr–Cr pairs at 2.98 Å.", "This is the lowest state found from 17 collinear starts. The list's distances and energies, per V or Cr atom, are from rougher runs with fewer k-points, on the structure relaxed from parallel spins. Some spins of a parallel start turned over by themselves, so there is no relaxed parallel state to compare with."]}}